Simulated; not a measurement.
{"material": "Pd₃Sn on 4H-SiC(0001)", "family": "contacts to silicon carbide", "design": {"semiconductor": "4H-SiC", "face": "(0001)", "contact": "Pd3Sn"}, "name": "Pd₃Sn on 4H-SiC(0001)", "semiconductor": "4H-SiC", "semiconductor_face": "(0001)", "contact": "Pd3Sn", "contact_structure": "relaxed from COD 9004160", "contact_space_group": "Pm-3m", "spin": "none, so any magnetic order is left out", "terminating_element": null, "segregated_element": null, "method": "Periodic cells of alternating semiconductor and contact, each with two interfaces and its own orientation of the contact, which takes the strain. The learned potential PET-MAD chose each cell's endings and arrangement. Our DFT code then relaxed all but the semiconductor's middle in r²SCAN (PAW, 480 eV). A barrier joins r²SCAN's Fermi level to the bulk's HSE06 band edges through the electrostatic potential in that middle, with spin–orbit coupling in the valence edge. It is the named face's, and the interface energy is the mean of that face's and the opposite one's. The interface energy is against the bulk semiconductor and the strained contact, whose strain energy is the learned potential's, at the chemical potentials given, which are in the middle of any range that is left free, and against the pure element for any added atoms. That with no reservoir has each cell at the potentials that favour it least, of those that the two crystals allow. A relaxation has settled once its forces are under 0.12 eV/Å and the next step promises under 0.03 eV, or once they are under 0.35 eV/Å and two steps have gained under 0.03 eV.", "check_against_measurements": {"summary": "This method failed its comparison with measurements on such contacts. Against 8 published barriers of cleanly laid or reacted contacts on bare 6H-SiC, it was 0.39 eV off (root mean square), and 0.18 eV too high on average. Seven more, on oxygen-covered 3C-SiC, were 0.71 eV too low. Over all 15, the difference between two contacts was 0.51 eV off, which is worse than the 0.41 eV of predicting none, and had the right sign in only 12 of 23 pairs that differ by 0.2 eV or more. Most compounds, and interface energies, are unchecked. The calculated gaps are 0.11 to 0.14 eV under the measured ones in Hara's thesis (Kyoto University). So these values are this method's, and aren't known to be a real contact's.", "properties": {}}, "notes": ["on this polar face the barrier is rough, as the potential's slope in the semiconductor's middle is followed in a straight line to the face", "every interface is clean and at 0 K; the search lets the outer 3 to 4 Å of each crystal mix, which for a reactive metal can take up most or all of the contact, as that may be only 11 Å thick", "the search is short and can miss the lowest arrangement, and the barriers have no image lowering or band bending", "the k-mesh is shifted to leave out the zone's centre, so states at a band's very edge aren't sampled; a negative barrier means that the Fermi level lies in the band, and its size is rough", "VASP supplied the band edges' small steps from the k-mesh to the true extrema, and the spin–orbit shift", "the search could add or remove outer atoms, so the element that meets the contact needn't be the one that usually ends this face"], "caution": "Some of these results are doubtful; see the notes after them.", "electron_barrier_eV": 1.51, "hole_barrier_eV": 1.62, "hse06_band_gap_eV": 3.14, "interface_energy_J_per_m2": 0.95, "interface_energy_with_no_reservoir_J_per_m2": 1.77, "values_are": "means over the cells", "cells_without_a_result": 0, "barrier_standard_error_eV": 0.19, "barrier_standard_error_is": "from these cells' scatter", "chemical_potentials_against_the_elements_eV": {"Si": -0.36, "C": -0.36, "Pd": -0.36, "Sn": -1.08}, "cells": [{"contact_face": "(100)", "contact_strains_percent": [-2.2, -5.9], "area_angstrom2": 73.7, "formula": "C81Pd53Si90Sn15", "electron_barrier_eV": 1.14, "hole_barrier_eV": 1.99, "interface_energy_J_per_m2": 1.09, "rough_electron_barrier_at_the_opposite_face_eV": 1.19, "k_mesh": [6, 2, 1], "largest_force_eV_per_angstrom": 0.053, "relaxation_settled": true, "thickest_mixed_layer_angstrom": 0.0, "contact_atoms": 68, "contact_atoms_over_3.6_angstrom_from_the_semiconductors": 50, "structure_from_the_learned_potential": {"lattice_angstrom": [[0.0, 5.327, 0.0], [-13.841, -2.664, 0.0], [6.903, -0.932, 39.059]], "species": ["Sn", "Sn", "Sn", "Sn", "Sn", "Pd", "Pd", "Pd", "Pd", "Pd", "Pd", "Pd", "Pd", "Pd", "Pd", "Pd", "Pd", "Pd", "Pd", "Si", "Si", "Si", "Si", "Si", "Si", "Si", "Si", "Si", "C", "C", "C", "C", "C", "C", "C", "C", "C", "Si", "Si", "Si", "Si", "Si", "Si", "Si", "Si", "Si", "C", "C", "C", "C", "C", "C", "C", "C", "C", "Si", "Si", "Si", "Si", "Si", "Si", "Si", "Si", "Si", "C", "C", "C", "C", "C", "C", "C", "C", "C", "Si", "Si", "Si", "Si", "Si", "Si", "Si", "Si", "Si", "C", "C", "C", "C", "C", "C", "C", "C", "C", "Si", "Si", "Si", "Si", "Si", "Si", "Si", "Si", "Si", "C", "C", "C", "C", "C", "C", "C", "C", "C", "Si", "Si", "Si", "Si", "Si", "Si", "Si", "Si", "Si", "C", "C", "C", "C", "C", "C", "C", "C", "C", "Si", "Si", "Si", "Si", "Si", "Si", "Si", "Si", "Si", "C", "C", "C", "C", "C", "C", "C", "C", "C", "Si", "Si", "Si", "Si", "Si", "Si", "Si", "Si", "Si", "C", "C", "C", "C", "C", "C", "C", "C", "C", "Si", "Si", "Si", "Si", "Si", "Si", "Si", "Si", "Si", "C", "C", "C", "C", "C", "C", "C", "C", "C", "Si", "Si", "Si", "Si", "Si", "Si", "Si", "Si", "Si", "Pd", "Pd", "Pd", "Pd", "Pd", "Pd", "Pd", "Pd", "Pd", "Pd", "Pd", "Pd", "Pd", "Pd", "Sn", "Sn", "Sn", "Sn", "Sn", "Pd", "Pd", "Pd", "Pd", "Pd", "Pd", "Pd", "Pd", "Pd", "Pd", "Pd", "Pd", "Pd", "Pd", "Pd", "Sn", "Sn", "Sn", "Sn", "Sn", "Pd", "Pd", "Pd", "Pd", "Pd", "Pd", "Pd", "Pd", "Pd", "Pd"], "cartesian_positions_angstrom": [[-0.925, 4.933, -16.185], [-3.68, 2.27, -16.187], [-12.015, -0.467, -16.156], [-6.436, -0.466, -16.155], [-9.22, 2.368, -16.082], [-6.456, 2.168, -16.131], [-11.985, 2.167, -16.131], [-9.228, -0.241, -16.087], [-3.694, -0.388, -15.986], [-0.913, 2.275, -15.983], [-7.478, 0.724, -13.813], [-10.983, 0.724, -13.807], [-4.662, 1.217, -13.795], [-13.795, 1.216, -13.794], [-1.857, 0.718, -13.782], [-2.761, 3.381, -13.784], [-12.029, -1.924, -13.691], [-6.433, 3.405, -13.69], [-9.23, -1.51, -13.671], [-3.395, -0.168, -12.275], [-1.221, 2.496, -12.276], [-4.586, 2.983, -12.269], [-0.032, 0.319, -12.268], [-5.902, -0.14, -12.261], [-12.554, -0.139, -12.259], [-9.229, 0.326, -12.226], [-10.496, 2.468, -12.218], [-7.962, 2.468, -12.217], [-1.526, 2.66, -10.408], [-3.09, -0.004, -10.408], [-4.612, 2.67, -10.401], [-0.005, 0.007, -10.401], [-6.151, -0.005, -10.394], [-12.306, -0.005, -10.392], [-9.229, 0.001, -10.369], [-10.762, 2.652, -10.367], [-7.696, 2.653, -10.366], [-3.072, 1.775, -9.797], [-1.544, 4.438, -9.797], [-7.689, -0.891, -9.772], [-6.147, 1.773, -9.777], [-10.767, -0.892, -9.771], [-12.31, 1.773, -9.777], [-4.614, 4.439, -9.737], [-0.001, 1.775, -9.736], [-9.228, 1.77, -9.708], [-3.074, 1.774, -7.901], [-1.54, 4.438, -7.901], [-6.146, 1.774, -7.888], [-7.688, -0.889, -7.883], [-12.309, 1.773, -7.888], [-10.767, -0.89, -7.883], [-4.613, 4.437, -7.864], [-13.842, -0.891, -7.864], [-9.228, 1.773, -7.843], [-1.542, 0.883, -7.248], [-3.071, 3.547, -7.248], [-0.005, 3.552, -7.244], [-4.609, 0.888, -7.244], [-6.152, 3.548, -7.239], [-12.303, -1.78, -7.239], [-9.227, -1.773, -7.233], [-7.682, 0.885, -7.234], [-10.772, 0.884, -7.234], [-1.54, 0.886, -5.355], [-12.303, -1.778, -5.35], [-13.843, 0.889, -5.353], [-9.227, -1.772, -5.346], [-10.769, 0.886, -5.347], [-6.152, 3.55, -5.35], [-7.686, 0.887, -5.347], [-3.074, 3.549, -5.355], [-4.612, 0.889, -5.354], [-13.842, -0.889, -4.725], [-10.767, -0.889, -4.719], [-12.305, 1.775, -4.72], [-7.688, -0.888, -4.719], [-9.228, 1.775, -4.722], [-4.612, 4.439, -4.725], [-6.149, 1.775, -4.72], [-1.539, 4.439, -4.723], [-3.075, 1.775, -4.723], [-13.841, -0.888, -2.836], [-10.765, -0.888, -2.836], [-12.303, 1.776, -2.836], [-7.69, -0.888, -2.836], [-9.227, 1.776, -2.836], [-4.614, 4.44, -2.836], [-6.152, 1.776, -2.836], [-1.538, 4.44, -2.836], [-3.076, 1.776, -2.836], [-12.303, 0.0, -2.205], [-9.227, 0.0, -2.205], [-10.765, 2.664, -2.205], [-6.152, 0.0, -2.205], [-7.69, 2.664, -2.205], [-3.076, 0.0, -2.205], [-4.614, 2.664, -2.205], [0.0, 0.0, -2.205], [-1.538, 2.664, -2.205], [-12.303, 0.0, -0.312], [-9.227, 0.0, -0.312], [-10.765, 2.664, -0.312], [-6.152, 0.0, -0.312], [-7.69, 2.664, -0.312], [-3.076, 0.0, -0.312], [-4.614, 2.664, -0.312], [0.0, 0.0, -0.312], [-1.538, 2.664, -0.312], [-13.841, -0.888, 0.312], [-10.765, -0.888, 0.312], [-12.303, 1.776, 0.312], [-7.69, -0.888, 0.312], [-9.227, 1.776, 0.312], [-4.614, 4.44, 0.312], [-6.152, 1.776, 0.312], [-1.538, 4.44, 0.312], [-3.076, 1.776, 0.312], [-13.841, -0.888, 2.199], [-10.765, -0.888, 2.199], [-12.303, 1.776, 2.199], [-7.69, -0.888, 2.199], [-9.227, 1.776, 2.199], [-4.614, 4.44, 2.199], [-6.152, 1.776, 2.199], [-1.538, 4.44, 2.199], [-3.076, 1.776, 2.199], [-1.538, 0.888, 2.83], [-12.303, -1.776, 2.83], [-13.841, 0.888, 2.83], [-9.227, -1.776, 2.83], [-10.765, 0.888, 2.83], [-6.152, 3.552, 2.83], [-7.69, 0.888, 2.83], [-3.076, 3.552, 2.83], [-4.614, 0.888, 2.83], [-1.538, 0.89, 4.73], [-12.302, -1.776, 4.73], [-13.84, 0.89, 4.731], [-9.226, -1.774, 4.73], [-10.764, 0.889, 4.733], [-6.151, 3.553, 4.73], [-7.689, 0.89, 4.732], [-3.075, 3.552, 4.731], [-4.614, 0.888, 4.732], [-13.84, -0.887, 5.345], [-10.765, -0.888, 5.346], [-12.303, 1.777, 5.348], [-7.689, -0.887, 5.345], [-9.227, 1.778, 5.348], [-4.613, 4.439, 5.346], [-6.151, 1.778, 5.348], [-1.537, 4.441, 5.346], [-3.076, 1.776, 5.347], [-7.688, -0.887, 7.243], [-10.766, -0.889, 7.246], [-3.075, 1.777, 7.247], [-4.612, 4.439, 7.246], [-13.842, -0.888, 7.244], [-1.536, 4.442, 7.246], [-6.152, 1.78, 7.248], [-9.226, 1.78, 7.249], [-12.304, 1.779, 7.249], [-9.226, 0.001, 7.855], [-12.304, 0.001, 7.856], [-6.152, 0.002, 7.856], [-3.075, 0.0, 7.861], [-4.612, 2.664, 7.864], [-1.535, 2.666, 7.862], [-10.765, 2.664, 7.868], [-13.843, 2.667, 7.868], [-7.688, 2.669, 7.869], [-9.226, 0.001, 9.764], [-12.304, -0.004, 9.767], [-6.158, 0.006, 9.766], [-3.082, -0.007, 9.775], [-1.534, 2.669, 9.774], [-4.606, 2.658, 9.78], [-0.006, 0.009, 9.784], [-7.688, 2.678, 9.785], [-10.77, 2.658, 9.786], [-10.76, -0.862, 10.425], [-4.632, -0.872, 10.429], [-3.054, 1.775, 10.437], [-6.137, 1.765, 10.44], [-9.225, 1.762, 10.44], [-12.318, 1.763, 10.442], [-1.557, 4.43, 10.449], [-13.828, -0.883, 10.458], [-7.695, -0.871, 10.462], [-10.776, 2.781, 12.187], [-7.644, 2.52, 12.204], [-4.551, 2.796, 12.227], [-0.105, 5.167, 12.247], [-3.175, 0.139, 12.29], [-1.401, 2.514, 12.323], [-12.233, 0.087, 12.347], [-6.244, -0.102, 12.358], [-9.219, 0.006, 12.365], [-2.321, 3.995, 14.52], [-5.074, 1.304, 14.527], [-13.396, -1.328, 14.527], [-7.852, -1.321, 14.54], [-10.629, 1.318, 14.544], [-10.626, -1.316, 14.564], [-5.08, 3.989, 14.587], [-7.852, 1.313, 14.582], [-13.391, 1.318, 14.594], [-2.323, 1.33, 14.601], [-9.24, -0.006, 16.653], [-6.474, 2.662, 16.638], [-0.941, 2.667, 16.646], [-12.007, 2.664, 16.649], [-3.697, -0.014, 16.665], [-12.012, -0.004, 16.654], [-9.242, 2.66, 16.64], [-3.71, 2.652, 16.644], [-0.931, 0.002, 16.656], [-6.466, 0.0, 16.659], [-10.616, 1.325, 18.745], [-7.863, -1.348, 18.744], [-2.318, 3.956, 18.747], [-13.391, -1.311, 18.748], [-5.094, 1.355, 18.748], [-10.624, -1.339, 18.747], [-7.856, 1.319, 18.744], [-2.32, 1.305, 18.75], [-13.391, 1.344, 18.748], [-5.087, 4.008, 18.751], [-9.241, 0.017, 20.858], [-6.483, 2.645, 20.856], [-0.941, 2.667, 20.873], [-12.001, 2.637, 20.831], [-3.702, 0.006, 20.806], [-12.001, -0.015, 20.852], [-9.242, 2.68, 20.86], [-3.703, 2.669, 20.872], [-0.939, 0.004, 20.808], [-6.483, -0.028, 20.829]]}, "structure_relaxed_in_r2scan": {"lattice_angstrom": [[0.0, 5.327, 0.0], [-13.841, -2.664, 0.0], [6.916, -0.905, 39.093]], "species": ["Sn", "Sn", "Sn", "Sn", "Sn", "Pd", "Pd", "Pd", "Pd", "Pd", "Pd", "Pd", "Pd", "Pd", "Pd", "Pd", "Pd", "Pd", "Pd", "Si", "Si", "Si", "Si", "Si", "Si", "Si", "Si", "Si", "C", "C", "C", "C", "C", "C", "C", "C", "C", "Si", "Si", "Si", "Si", "Si", "Si", "Si", "Si", "Si", "C", "C", "C", "C", "C", "C", "C", "C", "C", "Si", "Si", "Si", "Si", "Si", "Si", "Si", "Si", "Si", "C", "C", "C", "C", "C", "C", "C", "C", "C", "Si", "Si", "Si", "Si", "Si", "Si", "Si", "Si", "Si", "C", "C", "C", "C", "C", "C", "C", "C", "C", "Si", "Si", "Si", "Si", "Si", "Si", "Si", "Si", "Si", "C", "C", "C", "C", "C", "C", "C", "C", "C", "Si", "Si", "Si", "Si", "Si", "Si", "Si", "Si", "Si", "C", "C", "C", "C", "C", "C", "C", "C", "C", "Si", "Si", "Si", "Si", "Si", "Si", "Si", "Si", "Si", "C", "C", "C", "C", "C", "C", "C", "C", "C", "Si", "Si", "Si", "Si", "Si", "Si", "Si", "Si", "Si", "C", "C", "C", "C", "C", "C", "C", "C", "C", "Si", "Si", "Si", "Si", "Si", "Si", "Si", "Si", "Si", "C", "C", "C", "C", "C", "C", "C", "C", "C", "Si", "Si", "Si", "Si", "Si", "Si", "Si", "Si", "Si", "Pd", "Pd", "Pd", "Pd", "Pd", "Pd", "Pd", "Pd", "Pd", "Pd", "Pd", "Pd", "Pd", "Pd", "Sn", "Sn", "Sn", "Sn", "Sn", "Pd", "Pd", "Pd", "Pd", "Pd", "Pd", "Pd", "Pd", "Pd", "Pd", "Pd", "Pd", "Pd", "Pd", "Pd", "Sn", "Sn", "Sn", "Sn", "Sn", "Pd", "Pd", "Pd", "Pd", "Pd", "Pd", "Pd", "Pd", "Pd", "Pd"], "cartesian_positions_angstrom": [[-0.933, 4.912, -16.193], [-3.685, 2.255, -16.193], [-11.989, -0.514, -16.152], [-6.471, -0.511, -16.154], [-9.23, 2.379, -16.067], [-6.467, 2.116, -16.148], [-11.994, 2.113, -16.146], [-9.229, -0.228, -16.093], [-3.728, -0.399, -15.992], [-0.891, 2.26, -15.994], [-7.462, 0.728, -13.8], [-10.989, 0.726, -13.801], [-4.639, 1.227, -13.786], [-13.814, 1.227, -13.787], [-1.858, 0.703, -13.78], [-2.754, 3.367, -13.782], [-12.01, -1.938, -13.693], [-6.442, 3.391, -13.694], [-9.227, -1.472, -13.667], [-3.398, -0.176, -12.272], [-1.213, 2.489, -12.273], [-4.609, 3.002, -12.26], [-0.001, 0.338, -12.259], [-5.892, -0.14, -12.26], [-12.56, -0.14, -12.261], [-9.225, 0.337, -12.213], [-10.472, 2.478, -12.214], [-7.983, 2.48, -12.214], [-1.525, 2.662, -10.406], [-3.088, -0.002, -10.406], [-4.612, 2.677, -10.397], [-0.001, 0.013, -10.397], [-6.148, -0.001, -10.392], [-12.306, -0.002, -10.392], [-9.227, 0.006, -10.359], [-10.756, 2.653, -10.363], [-7.699, 2.654, -10.363], [-3.072, 1.778, -9.8], [-1.541, 4.442, -9.8], [-7.688, -0.89, -9.774], [-6.147, 1.776, -9.781], [-10.766, -0.89, -9.774], [-12.307, 1.775, -9.78], [-4.614, 4.444, -9.732], [0.0, 1.78, -9.731], [-9.227, 1.772, -9.7], [-3.074, 1.777, -7.897], [-1.539, 4.441, -7.897], [-6.148, 1.777, -7.884], [-7.687, -0.886, -7.879], [-12.306, 1.777, -7.883], [-10.767, -0.887, -7.879], [-4.614, 4.441, -7.858], [-13.84, -0.886, -7.858], [-9.227, 1.777, -7.836], [-1.542, 0.886, -7.25], [-3.071, 3.55, -7.25], [-0.003, 3.558, -7.246], [-4.61, 0.894, -7.246], [-6.154, 3.55, -7.241], [-12.301, -1.777, -7.241], [-9.227, -1.769, -7.235], [-7.682, 0.887, -7.236], [-10.772, 0.886, -7.236], [-1.541, 0.887, -5.353], [-12.302, -1.777, -5.348], [-13.843, 0.89, -5.351], [-9.228, -1.772, -5.344], [-10.77, 0.888, -5.345], [-6.152, 3.55, -5.348], [-7.685, 0.887, -5.344], [-3.073, 3.551, -5.353], [-4.611, 0.891, -5.351], [-13.842, -0.888, -4.727], [-10.766, -0.887, -4.721], [-12.306, 1.776, -4.722], [-7.688, -0.888, -4.721], [-9.227, 1.776, -4.724], [-4.612, 4.44, -4.727], [-6.149, 1.776, -4.722], [-1.538, 4.44, -4.724], [-3.075, 1.777, -4.724], [-13.841, -0.888, -2.836], [-10.765, -0.888, -2.836], [-12.303, 1.776, -2.836], [-7.69, -0.888, -2.836], [-9.227, 1.776, -2.836], [-4.614, 4.44, -2.836], [-6.152, 1.776, -2.836], [-1.538, 4.44, -2.836], [-3.076, 1.776, -2.836], [-12.303, 0.0, -2.205], [-9.227, 0.0, -2.205], [-10.765, 2.664, -2.205], [-6.152, 0.0, -2.205], [-7.69, 2.664, -2.205], [-3.076, 0.0, -2.205], [-4.614, 2.664, -2.205], [0.0, 0.0, -2.205], [-1.538, 2.664, -2.205], [-12.303, 0.0, -0.312], [-9.227, 0.0, -0.312], [-10.765, 2.664, -0.312], [-6.152, 0.0, -0.312], [-7.69, 2.664, -0.312], [-3.076, 0.0, -0.312], [-4.614, 2.664, -0.312], [0.0, 0.0, -0.312], [-1.538, 2.664, -0.312], [-13.841, -0.888, 0.312], [-10.765, -0.888, 0.312], [-12.303, 1.776, 0.312], [-7.69, -0.888, 0.312], [-9.227, 1.776, 0.312], [-4.614, 4.44, 0.312], [-6.152, 1.776, 0.312], [-1.538, 4.44, 0.312], [-3.076, 1.776, 0.312], [-13.841, -0.888, 2.199], [-10.765, -0.888, 2.199], [-12.303, 1.776, 2.199], [-7.69, -0.888, 2.199], [-9.227, 1.776, 2.199], [-4.614, 4.44, 2.199], [-6.152, 1.776, 2.199], [-1.538, 4.44, 2.199], [-3.076, 1.776, 2.199], [-1.538, 0.888, 2.83], [-12.303, -1.776, 2.83], [-13.841, 0.888, 2.83], [-9.227, -1.776, 2.83], [-10.765, 0.888, 2.83], [-6.152, 3.552, 2.83], [-7.69, 0.888, 2.83], [-3.076, 3.552, 2.83], [-4.614, 0.888, 2.83], [-1.54, 0.889, 4.724], [-12.304, -1.776, 4.724], [-13.84, 0.89, 4.726], [-9.228, -1.775, 4.724], [-10.765, 0.889, 4.728], [-6.152, 3.552, 4.723], [-7.691, 0.89, 4.728], [-3.076, 3.553, 4.724], [-4.616, 0.889, 4.726], [-13.842, -0.888, 5.345], [-10.766, -0.889, 5.347], [-12.302, 1.778, 5.349], [-7.69, -0.888, 5.345], [-9.229, 1.78, 5.351], [-4.614, 4.439, 5.346], [-6.152, 1.779, 5.349], [-1.538, 4.442, 5.346], [-3.078, 1.777, 5.346], [-7.69, -0.887, 7.232], [-10.767, -0.89, 7.237], [-3.078, 1.778, 7.235], [-4.614, 4.438, 7.235], [-13.843, -0.888, 7.233], [-1.537, 4.442, 7.236], [-6.152, 1.782, 7.242], [-9.229, 1.782, 7.245], [-12.303, 1.779, 7.242], [-9.227, 0.001, 7.854], [-12.306, -0.001, 7.857], [-6.153, 0.002, 7.854], [-3.078, 0.001, 7.857], [-4.611, 2.665, 7.869], [-1.539, 2.665, 7.857], [-10.768, 2.665, 7.877], [-13.841, 2.668, 7.866], [-7.69, 2.671, 7.872], [-9.224, 0.0, 9.738], [-12.311, -0.007, 9.745], [-6.153, 0.007, 9.74], [-3.076, -0.006, 9.75], [-1.542, 2.67, 9.747], [-4.607, 2.658, 9.775], [0.002, 0.012, 9.763], [-7.691, 2.681, 9.77], [-10.773, 2.656, 9.788], [-10.762, -0.853, 10.413], [-4.627, -0.866, 10.419], [-3.052, 1.768, 10.436], [-6.144, 1.763, 10.418], [-9.225, 1.754, 10.428], [-12.326, 1.753, 10.441], [-1.549, 4.433, 10.41], [-13.844, -0.878, 10.439], [-7.69, -0.86, 10.452], [-10.775, 2.854, 12.21], [-7.639, 2.52, 12.199], [-4.542, 2.886, 12.267], [-0.201, 5.086, 12.289], [-3.238, 0.242, 12.365], [-1.328, 2.426, 12.398], [-12.206, 0.169, 12.413], [-6.285, -0.094, 12.425], [-9.226, 0.054, 12.436], [-2.365, 3.962, 14.525], [-5.045, 1.296, 14.562], [-13.328, -1.385, 14.551], [-7.867, -1.344, 14.586], [-10.637, 1.349, 14.583], [-10.605, -1.301, 14.605], [-5.109, 3.978, 14.632], [-7.839, 1.303, 14.591], [-13.412, 1.274, 14.632], [-2.287, 1.295, 14.665], [-9.231, -0.013, 16.686], [-6.468, 2.651, 16.654], [-0.923, 2.637, 16.654], [-12.005, 2.651, 16.7], [-3.702, -0.031, 16.706], [-11.998, -0.012, 16.683], [-9.239, 2.648, 16.668], [-3.698, 2.636, 16.674], [-0.929, -0.029, 16.676], [-6.468, -0.01, 16.698], [-10.598, 1.309, 18.787], [-7.864, -1.373, 18.785], [-2.3, 3.917, 18.775], [-13.396, -1.301, 18.783], [-5.095, 1.366, 18.785], [-10.626, -1.351, 18.761], [-7.847, 1.304, 18.765], [-2.32, 1.279, 18.765], [-13.378, 1.345, 18.776], [-5.082, 4.007, 18.777], [-9.225, 0.015, 20.903], [-6.479, 2.628, 20.908], [-0.936, 2.653, 20.925], [-12.002, 2.624, 20.853], [-3.69, -0.006, 20.815], [-11.992, -0.029, 20.903], [-9.246, 2.679, 20.904], [-3.694, 2.658, 20.918], [-0.938, -0.01, 20.817], [-6.469, -0.047, 20.854]]}}, {"contact_face": "(110)", "contact_strains_percent": [2.5, -5.9], "area_angstrom2": 65.5, "formula": "C72Pd43Si82Sn12", "electron_barrier_eV": 1.62, "hole_barrier_eV": 1.52, "interface_energy_J_per_m2": 1.24, "rough_electron_barrier_at_the_opposite_face_eV": 1.16, "k_mesh": [6, 2, 1], "largest_force_eV_per_angstrom": 0.063, "relaxation_settled": true, "thickest_mixed_layer_angstrom": 0.0, "contact_atoms": 55, "contact_atoms_over_3.6_angstrom_from_the_semiconductors": 34, "structure_from_the_learned_potential": {"lattice_angstrom": [[0.0, 5.327, 0.0], [-12.303, 0.0, 0.0], [-4.914, -0.073, 38.683]], "species": ["Pd", "Pd", "Pd", "Pd", "Pd", "Pd", "Sn", "Sn", "Pd", "Pd", "Sn", "Pd", "Pd", "Pd", "Pd", "Pd", "Pd", "Pd", "Pd", "Si", "Si", "Si", "Si", "Si", "Si", "Si", "Si", "C", "C", "C", "C", "C", "C", "C", "C", "Si", "Si", "Si", "Si", "Si", "Si", "Si", "Si", "C", "C", "C", "C", "C", "C", "C", "C", "Si", "Si", "Si", "Si", "Si", "Si", "Si", "Si", "C", "C", "C", "C", "C", "C", "C", "C", "Si", "Si", "Si", "Si", "Si", "Si", "Si", "Si", "C", "C", "C", "C", "C", "C", "C", "C", "Si", "Si", "Si", "Si", "Si", "Si", "Si", "Si", "C", "C", "C", "C", "C", "C", "C", "C", "Si", "Si", "Si", "Si", "Si", "Si", "Si", "Si", "C", "C", "C", "C", "C", "C", "C", "C", "Si", "Si", "Si", "Si", "Si", "Si", "Si", "Si", "C", "C", "C", "C", "C", "C", "C", "C", "Si", "Si", "Si", "Si", "Si", "Si", "Si", "Si", "C", "C", "C", "C", "C", "C", "C", "C", "Si", "Si", "Si", "Si", "Si", "Si", "Si", "Si", "C", "C", "C", "C", "C", "C", "C", "C", "Si", "Si", "Si", "Si", "Si", "Si", "Si", "Si", "Si", "Si", "Pd", "Pd", "Pd", "Pd", "Pd", "Pd", "Pd", "Sn", "Sn", "Sn", "Pd", "Pd", "Pd", "Pd", "Pd", "Pd", "Pd", "Pd", "Pd", "Sn", "Pd", "Sn", "Pd", "Sn", "Pd", "Pd", "Pd", "Pd", "Pd", "Pd", "Pd", "Sn", "Pd", "Sn", "Pd", "Sn"], "cartesian_positions_angstrom": [[-2.048, 4.515, -17.145], [-10.25, 4.497, -17.144], [-6.155, 1.729, -17.12], [-6.152, 4.395, -17.004], [-1.559, 1.802, -16.401], [-10.757, 1.785, -16.381], [-3.998, 3.071, -15.9], [-8.303, 3.062, -15.935], [-4.06, 0.438, -15.741], [-8.247, 0.432, -15.734], [-12.305, 3.854, -15.585], [-6.148, 1.707, -14.206], [-10.352, 4.632, -13.848], [-1.954, 4.629, -13.846], [-12.305, 1.412, -13.859], [-9.48, 1.962, -13.725], [-2.822, 1.956, -13.723], [-4.793, 4.166, -13.578], [-7.514, 4.16, -13.587], [-12.304, 4.985, -12.332], [-1.238, 2.841, -12.3], [-11.069, 2.841, -12.301], [-8.876, 0.185, -12.244], [-3.426, 0.185, -12.237], [-7.627, 2.3, -12.222], [-4.677, 2.298, -12.22], [-6.158, 0.22, -12.185], [-12.305, -0.0, -10.447], [-10.767, 2.668, -10.428], [-1.54, 2.668, -10.427], [-9.21, 5.327, -10.4], [-3.096, 0.0, -10.395], [-4.632, 2.652, -10.358], [-7.674, 2.652, -10.359], [-6.154, 5.325, -10.313], [-12.305, 1.772, -9.8], [-10.764, 4.443, -9.795], [-1.542, 4.443, -9.793], [-9.233, 1.779, -9.772], [-3.073, 1.78, -9.769], [-7.686, 4.427, -9.745], [-4.621, 4.428, -9.744], [-6.153, 1.768, -9.695], [-10.765, 4.44, -7.903], [-12.304, 1.769, -7.906], [-1.54, 4.44, -7.902], [-9.236, 1.775, -7.885], [-3.07, 1.776, -7.883], [-4.611, 4.433, -7.863], [-7.695, 4.433, -7.864], [-6.153, 1.777, -7.833], [-12.304, 3.548, -7.264], [-1.534, 0.885, -7.252], [-10.77, 0.884, -7.252], [-9.235, 3.549, -7.241], [-3.07, 3.55, -7.24], [-7.698, 0.885, -7.229], [-4.607, 0.886, -7.229], [-6.152, 3.554, -7.217], [-12.303, 3.549, -5.366], [-1.535, 0.886, -5.358], [-9.232, 3.55, -5.35], [-10.768, 0.886, -5.358], [-6.152, 3.555, -5.335], [-7.695, 0.888, -5.343], [-3.071, 3.55, -5.35], [-4.608, 0.888, -5.342], [-10.769, 4.438, -4.725], [-12.303, 1.775, -4.726], [-7.694, 4.439, -4.718], [-9.233, 1.775, -4.721], [-4.61, 4.439, -4.718], [-6.152, 1.775, -4.719], [-1.534, 4.438, -4.725], [-3.071, 1.775, -4.721], [-10.765, 4.44, -2.836], [-12.303, 1.776, -2.836], [-7.69, 4.44, -2.836], [-9.227, 1.776, -2.836], [-4.614, 4.44, -2.836], [-6.152, 1.776, -2.836], [-1.538, 4.44, -2.836], [-3.076, 1.776, -2.836], [-9.227, 5.327, -2.205], [-10.765, 2.664, -2.205], [-6.152, 5.327, -2.205], [-7.69, 2.664, -2.205], [-3.076, 5.327, -2.205], [-4.614, 2.664, -2.205], [0.0, 0.0, -2.205], [-1.538, 2.664, -2.205], [-9.227, 5.327, -0.312], [-10.765, 2.664, -0.312], [-6.152, 5.327, -0.312], [-7.69, 2.664, -0.312], [-3.076, 5.327, -0.312], [-4.614, 2.664, -0.312], [0.0, 0.0, -0.312], [-1.538, 2.664, -0.312], [-10.765, 4.44, 0.312], [-12.303, 1.776, 0.312], [-7.69, 4.44, 0.312], [-9.227, 1.776, 0.312], [-4.614, 4.44, 0.312], [-6.152, 1.776, 0.312], [-1.538, 4.44, 0.312], [-3.076, 1.776, 0.312], [-10.765, 4.44, 2.199], [-12.303, 1.776, 2.199], [-7.69, 4.44, 2.199], [-9.227, 1.776, 2.199], [-4.614, 4.44, 2.199], [-6.152, 1.776, 2.199], [-1.538, 4.44, 2.199], [-3.076, 1.776, 2.199], [-12.303, 3.552, 2.83], [-1.538, 0.888, 2.83], [-9.227, 3.552, 2.83], [-10.765, 0.888, 2.83], [-6.152, 3.552, 2.83], [-7.69, 0.888, 2.83], [-3.076, 3.552, 2.83], [-4.614, 0.888, 2.83], [-12.303, 3.548, 4.736], [-1.535, 0.881, 4.732], [-9.233, 3.556, 4.728], [-10.77, 0.889, 4.728], [-6.152, 3.557, 4.721], [-7.691, 0.893, 4.716], [-3.07, 3.55, 4.73], [-4.606, 0.889, 4.724], [-10.771, 4.446, 5.36], [-12.308, 1.771, 5.364], [-7.695, 4.447, 5.338], [-9.231, 1.776, 5.345], [-4.61, 4.439, 5.344], [-6.149, 1.777, 5.329], [-1.532, 4.434, 5.368], [-3.065, 1.775, 5.354], [-6.147, 1.776, 7.206], [-7.697, 4.455, 7.222], [-9.23, 1.78, 7.233], [-4.611, 4.436, 7.234], [-3.057, 1.775, 7.249], [-10.774, 4.457, 7.257], [-0.008, 1.768, 7.264], [-1.531, 4.43, 7.272], [-7.681, 2.676, 7.823], [-6.155, 5.333, 7.84], [-4.609, 2.648, 7.844], [-10.775, 2.676, 7.856], [-3.07, 5.327, 7.867], [-9.229, 5.334, 7.887], [-0.009, 5.328, 7.93], [-1.527, 2.659, 7.929], [-7.664, 2.69, 9.687], [-10.773, 2.689, 9.721], [-4.613, 2.618, 9.728], [-6.151, 5.331, 9.738], [-3.088, 5.321, 9.762], [-9.227, 0.017, 9.816], [-0.032, 5.32, 9.869], [-1.515, 2.646, 9.876], [-4.625, 4.416, 10.298], [-9.22, 1.83, 10.306], [-6.186, 1.767, 10.382], [-7.667, 4.447, 10.421], [-3.082, 1.754, 10.463], [-10.77, 4.438, 10.477], [-12.227, 1.777, 10.5], [-1.596, 4.436, 10.502], [-4.894, 3.428, 12.4], [-9.014, 2.766, 12.421], [-2.611, 4.494, 12.704], [-11.283, 1.67, 12.746], [-6.625, 1.775, 12.762], [-7.256, 4.389, 12.796], [-3.113, 1.849, 12.84], [-10.854, 4.302, 12.852], [-0.827, 3.069, 14.244], [-0.825, 0.414, 14.302], [-9.023, 0.396, 14.382], [-4.908, 0.457, 14.448], [-4.9, 3.165, 14.677], [-9.009, 3.0, 14.691], [-11.128, 4.412, 15.798], [-2.824, 1.771, 15.849], [-2.782, 4.458, 15.788], [-11.152, 1.721, 15.784], [-6.914, 1.787, 15.958], [-6.982, 4.481, 15.834], [-9.035, 0.431, 17.246], [-9.017, 3.086, 17.4], [-0.824, 0.432, 17.326], [-0.813, 3.087, 17.185], [-4.877, 0.396, 17.299], [-4.894, 3.051, 17.45], [-6.951, 1.673, 18.877], [-6.958, 4.358, 18.693], [-11.064, 1.759, 18.684], [-11.066, 4.428, 18.723], [-2.875, 1.677, 18.852], [-2.85, 4.345, 18.686], [-9.014, 3.05, 20.136], [-9.031, 0.393, 20.143], [-0.801, 3.053, 20.077], [-0.813, 0.397, 20.162], [-4.91, 3.099, 20.235], [-4.896, 0.463, 20.24]]}, "structure_relaxed_in_r2scan": {"lattice_angstrom": [[0.0, 5.327, 0.0], [-12.303, 0.0, 0.0], [-4.897, -0.019, 38.696]], "species": ["Pd", "Pd", "Pd", "Pd", "Pd", "Pd", "Sn", "Sn", "Pd", "Pd", "Sn", "Pd", "Pd", "Pd", "Pd", "Pd", "Pd", "Pd", "Pd", "Si", "Si", "Si", "Si", "Si", "Si", "Si", "Si", "C", "C", "C", "C", "C", "C", "C", "C", "Si", "Si", "Si", "Si", "Si", "Si", "Si", "Si", "C", "C", "C", "C", "C", "C", "C", "C", "Si", "Si", "Si", "Si", "Si", "Si", "Si", "Si", "C", "C", "C", "C", "C", "C", "C", "C", "Si", "Si", "Si", "Si", "Si", "Si", "Si", "Si", "C", "C", "C", "C", "C", "C", "C", "C", "Si", "Si", "Si", "Si", "Si", "Si", "Si", "Si", "C", "C", "C", "C", "C", "C", "C", "C", "Si", "Si", "Si", "Si", "Si", "Si", "Si", "Si", "C", "C", "C", "C", "C", "C", "C", "C", "Si", "Si", "Si", "Si", "Si", "Si", "Si", "Si", "C", "C", "C", "C", "C", "C", "C", "C", "Si", "Si", "Si", "Si", "Si", "Si", "Si", "Si", "C", "C", "C", "C", "C", "C", "C", "C", "Si", "Si", "Si", "Si", "Si", "Si", "Si", "Si", "C", "C", "C", "C", "C", "C", "C", "C", "Si", "Si", "Si", "Si", "Si", "Si", "Si", "Si", "Si", "Si", "Pd", "Pd", "Pd", "Pd", "Pd", "Pd", "Pd", "Sn", "Sn", "Sn", "Pd", "Pd", "Pd", "Pd", "Pd", "Pd", "Pd", "Pd", "Pd", "Sn", "Pd", "Sn", "Pd", "Sn", "Pd", "Pd", "Pd", "Pd", "Pd", "Pd", "Pd", "Sn", "Pd", "Sn", "Pd", "Sn"], "cartesian_positions_angstrom": [[-2.067, 4.532, -17.228], [-10.224, 4.508, -17.204], [-6.147, 1.727, -17.04], [-6.148, 4.388, -16.994], [-1.527, 1.828, -16.399], [-10.776, 1.817, -16.384], [-3.961, 3.068, -15.924], [-8.322, 3.053, -15.953], [-4.03, 0.437, -15.733], [-8.262, 0.428, -15.718], [-12.305, 3.913, -15.611], [-6.142, 1.681, -14.108], [-10.372, 4.643, -13.834], [-1.939, 4.64, -13.833], [-12.309, 1.415, -13.824], [-9.494, 1.956, -13.721], [-2.809, 1.956, -13.718], [-4.778, 4.172, -13.605], [-7.535, 4.149, -13.61], [-12.304, 4.985, -12.322], [-1.23, 2.863, -12.292], [-11.073, 2.86, -12.296], [-8.871, 0.179, -12.241], [-3.43, 0.184, -12.236], [-7.649, 2.318, -12.222], [-4.654, 2.331, -12.223], [-6.167, 0.15, -12.186], [-12.304, 0.001, -10.438], [-10.766, 2.672, -10.421], [-1.539, 2.672, -10.42], [-9.207, 5.329, -10.394], [-3.098, 0.002, -10.392], [-4.634, 2.648, -10.362], [-7.67, 2.647, -10.362], [-6.153, 5.323, -10.318], [-12.304, 1.776, -9.796], [-10.762, 4.444, -9.792], [-1.542, 4.445, -9.791], [-9.232, 1.778, -9.77], [-3.072, 1.779, -9.769], [-7.686, 4.427, -9.746], [-4.62, 4.428, -9.746], [-6.152, 1.764, -9.696], [-10.765, 4.443, -7.896], [-12.304, 1.773, -7.899], [-1.54, 4.443, -7.895], [-9.234, 1.777, -7.88], [-3.071, 1.778, -7.879], [-4.611, 4.433, -7.861], [-7.693, 4.433, -7.862], [-6.152, 1.774, -7.833], [-12.304, 3.552, -7.262], [-1.534, 0.888, -7.251], [-10.77, 0.888, -7.252], [-9.234, 3.551, -7.242], [-3.07, 3.551, -7.241], [-7.699, 0.885, -7.231], [-4.606, 0.885, -7.231], [-6.152, 3.553, -7.222], [-12.303, 3.551, -5.362], [-1.536, 0.887, -5.356], [-9.231, 3.551, -5.349], [-10.768, 0.887, -5.356], [-6.152, 3.554, -5.337], [-7.694, 0.888, -5.343], [-3.072, 3.551, -5.349], [-4.61, 0.888, -5.343], [-10.768, 4.439, -4.725], [-12.303, 1.776, -4.726], [-7.693, 4.439, -4.719], [-9.232, 1.775, -4.722], [-4.61, 4.439, -4.719], [-6.152, 1.776, -4.72], [-1.535, 4.439, -4.725], [-3.072, 1.776, -4.722], [-10.765, 4.44, -2.836], [-12.303, 1.776, -2.836], [-7.69, 4.44, -2.836], [-9.227, 1.776, -2.836], [-4.614, 4.44, -2.836], [-6.152, 1.776, -2.836], [-1.538, 4.44, -2.836], [-3.076, 1.776, -2.836], [-9.227, 5.327, -2.205], [-10.765, 2.664, -2.205], [-6.152, 5.327, -2.205], [-7.69, 2.664, -2.205], [-3.076, 5.327, -2.205], [-4.614, 2.664, -2.205], [0.0, 0.0, -2.205], [-1.538, 2.664, -2.205], [-9.227, 5.327, -0.312], [-10.765, 2.664, -0.312], [-6.152, 5.327, -0.312], [-7.69, 2.664, -0.312], [-3.076, 5.327, -0.312], [-4.614, 2.664, -0.312], [0.0, 0.0, -0.312], [-1.538, 2.664, -0.312], [-10.765, 4.44, 0.312], [-12.303, 1.776, 0.312], [-7.69, 4.44, 0.312], [-9.227, 1.776, 0.312], [-4.614, 4.44, 0.312], [-6.152, 1.776, 0.312], [-1.538, 4.44, 0.312], [-3.076, 1.776, 0.312], [-10.765, 4.44, 2.199], [-12.303, 1.776, 2.199], [-7.69, 4.44, 2.199], [-9.227, 1.776, 2.199], [-4.614, 4.44, 2.199], [-6.152, 1.776, 2.199], [-1.538, 4.44, 2.199], [-3.076, 1.776, 2.199], [-12.303, 3.552, 2.83], [-1.538, 0.888, 2.83], [-9.227, 3.552, 2.83], [-10.765, 0.888, 2.83], [-6.152, 3.552, 2.83], [-7.69, 0.888, 2.83], [-3.076, 3.552, 2.83], [-4.614, 0.888, 2.83], [-12.305, 3.547, 4.732], [-1.538, 0.88, 4.728], [-9.234, 3.554, 4.725], [-10.771, 0.888, 4.722], [-6.154, 3.555, 4.717], [-7.693, 0.891, 4.713], [-3.074, 3.549, 4.725], [-4.609, 0.888, 4.721], [-10.772, 4.446, 5.358], [-12.309, 1.769, 5.362], [-7.696, 4.446, 5.338], [-9.233, 1.774, 5.344], [-4.613, 4.437, 5.342], [-6.152, 1.776, 5.33], [-1.537, 4.432, 5.365], [-3.069, 1.774, 5.353], [-6.153, 1.774, 7.203], [-7.698, 4.452, 7.22], [-9.234, 1.776, 7.226], [-4.616, 4.431, 7.227], [-3.066, 1.774, 7.243], [-10.777, 4.454, 7.251], [-0.009, 1.766, 7.256], [-1.54, 4.427, 7.266], [-7.686, 2.673, 7.822], [-6.156, 5.331, 7.84], [-4.617, 2.644, 7.848], [-10.776, 2.674, 7.852], [-3.08, 5.326, 7.863], [-9.232, 5.33, 7.884], [-0.015, 5.324, 7.921], [-1.532, 2.653, 7.921], [-7.674, 2.688, 9.685], [-10.768, 2.692, 9.715], [-4.618, 2.623, 9.73], [-6.151, 5.333, 9.733], [-3.094, 5.326, 9.757], [-9.226, 0.012, 9.808], [-0.029, 5.32, 9.857], [-1.52, 2.642, 9.861], [-4.627, 4.417, 10.3], [-9.223, 1.82, 10.294], [-6.189, 1.769, 10.385], [-7.666, 4.448, 10.419], [-3.088, 1.756, 10.48], [-10.77, 4.44, 10.487], [-12.233, 1.778, 10.478], [-1.593, 4.43, 10.472], [-4.892, 3.462, 12.414], [-9.012, 2.718, 12.415], [-2.585, 4.471, 12.661], [-11.308, 1.659, 12.702], [-6.609, 1.759, 12.772], [-7.247, 4.365, 12.791], [-3.154, 1.828, 12.876], [-10.82, 4.29, 12.87], [-0.808, 3.073, 14.187], [-0.82, 0.418, 14.247], [-9.036, 0.365, 14.377], [-4.922, 0.492, 14.536], [-4.914, 3.193, 14.696], [-8.947, 2.942, 14.694], [-11.102, 4.409, 15.796], [-2.812, 1.82, 15.896], [-2.732, 4.501, 15.72], [-11.175, 1.72, 15.744], [-6.862, 1.897, 16.147], [-7.007, 4.588, 15.773], [-9.033, 0.471, 17.244], [-9.047, 3.121, 17.386], [-0.808, 0.454, 17.321], [-0.782, 3.107, 17.173], [-4.846, 0.356, 17.341], [-4.824, 3.021, 17.492], [-6.938, 1.596, 19.009], [-6.957, 4.282, 18.609], [-11.06, 1.78, 18.684], [-11.061, 4.45, 18.726], [-2.851, 1.628, 18.937], [-2.778, 4.299, 18.641], [-9.024, 3.064, 20.136], [-9.075, 0.406, 20.14], [-0.761, 3.056, 20.087], [-0.743, 0.408, 20.17], [-4.891, 3.151, 20.238], [-4.868, 0.498, 20.296]]}}, {"contact_face": "(111)", "contact_strains_percent": [-5.9, -5.9], "area_angstrom2": 24.6, "formula": "C24Pd17Si28Sn4", "electron_barrier_eV": 1.78, "hole_barrier_eV": 1.35, "interface_energy_J_per_m2": 0.53, "rough_electron_barrier_at_the_opposite_face_eV": 1.19, "k_mesh": [6, 6, 1], "largest_force_eV_per_angstrom": 0.049, "relaxation_settled": true, "thickest_mixed_layer_angstrom": 0.4, "contact_atoms": 21, "contact_atoms_over_3.6_angstrom_from_the_semiconductors": 11, "structure_from_the_learned_potential": {"lattice_angstrom": [[0.0, 5.327, 0.0], [-4.614, -2.664, 0.0], [0.315, -1.9, 36.392]], "species": ["Sn", "Pd", "Pd", "Pd", "Pd", "Pd", "Pd", "Si", "Si", "Si", "C", "C", "C", "Si", "Si", "Si", "C", "C", "C", "Si", "Si", "Si", "C", "C", "C", "Si", "Si", "Si", "C", "C", "C", "Si", "Si", "Si", "C", "C", "C", "Si", "Si", "Si", "C", "C", "C", "Si", "Si", "Si", "C", "C", "C", "Si", "Si", "Si", "C", "C", "C", "Si", "Si", "Si", "Pd", "Pd", "Pd", "Si", "Pd", "Pd", "Sn", "Pd", "Pd", "Sn", "Pd", "Pd", "Pd", "Sn", "Pd"], "cartesian_positions_angstrom": [[-3.898, 1.308, -13.765], [-3.887, -1.338, -13.556], [-1.583, -0.035, -13.265], [-1.571, 2.56, -14.206], [-3.362, -0.144, -11.171], [-4.33, 2.514, -11.187], [-1.545, 2.983, -11.327], [-0.31, 1.635, -9.73], [-2.776, 1.632, -9.729], [-1.536, -0.592, -9.76], [-0.013, 1.77, -7.868], [-3.065, 1.77, -7.868], [-1.538, -0.883, -7.887], [-3.077, 3.552, -7.264], [-4.615, 0.886, -7.262], [-1.537, 0.884, -7.206], [-1.538, 0.885, -5.332], [-3.075, -1.776, -5.366], [-4.614, 0.888, -5.364], [-4.611, -0.888, -4.721], [-1.538, 4.435, -4.719], [-3.079, 1.777, -4.721], [-4.614, -0.888, -2.836], [-1.538, 4.44, -2.836], [-3.076, 1.776, -2.836], [-3.076, 0.0, -2.205], [0.0, 0.0, -2.205], [-1.538, 2.664, -2.205], [-3.076, 0.0, -0.312], [0.0, 0.0, -0.312], [-1.538, 2.664, -0.312], [-4.614, -0.888, 0.312], [-1.538, 4.44, 0.312], [-3.076, 1.776, 0.312], [-4.614, -0.888, 2.199], [-1.538, 4.44, 2.199], [-3.076, 1.776, 2.199], [-1.538, 0.888, 2.83], [-3.076, -1.776, 2.83], [-4.614, 0.888, 2.83], [-1.536, 0.89, 4.727], [-3.076, -1.774, 4.726], [-4.612, 0.889, 4.726], [-4.612, -0.886, 5.352], [-1.537, 4.44, 5.347], [-3.075, 1.778, 5.35], [-1.538, 4.44, 7.236], [-3.078, 1.78, 7.243], [-4.613, -0.884, 7.243], [-0.007, 5.329, 7.87], [-3.07, 0.003, 7.868], [-1.539, 2.667, 7.87], [-3.058, 0.009, 9.77], [-0.017, 0.006, 9.774], [-1.54, 2.663, 9.774], [-4.601, -0.873, 10.387], [-3.088, 1.787, 10.405], [-1.539, 4.426, 10.45], [-4.106, -0.586, 12.665], [-3.482, 2.077, 12.692], [-1.501, 3.987, 12.802], [-1.518, 0.984, 13.109], [-0.089, 0.478, 14.953], [-2.124, 2.311, 15.274], [-4.224, 0.557, 15.306], [-3.416, -1.12, 17.164], [-3.508, 1.583, 17.901], [-1.222, 0.268, 17.324], [-1.142, 2.897, 17.95], [-0.064, 3.59, 20.556], [-0.011, 0.925, 19.679], [-2.363, 2.308, 20.365], [-2.36, -0.382, 19.741]]}, "structure_relaxed_in_r2scan": {"lattice_angstrom": [[0.0, 5.327, 0.0], [-4.614, -2.664, 0.0], [0.266, -1.86, 36.366]], "species": ["Sn", "Pd", "Pd", "Pd", "Pd", "Pd", "Pd", "Si", "Si", "Si", "C", "C", "C", "Si", "Si", "Si", "C", "C", "C", "Si", "Si", "Si", "C", "C", "C", "Si", "Si", "Si", "C", "C", "C", "Si", "Si", "Si", "C", "C", "C", "Si", "Si", "Si", "C", "C", "C", "Si", "Si", "Si", "C", "C", "C", "Si", "Si", "Si", "C", "C", "C", "Si", "Si", "Si", "Pd", "Pd", "Pd", "Si", "Pd", "Pd", "Sn", "Pd", "Pd", "Sn", "Pd", "Pd", "Pd", "Sn", "Pd"], "cartesian_positions_angstrom": [[-3.885, 1.294, -13.761], [-3.886, -1.336, -13.586], [-1.568, -0.033, -13.272], [-1.579, 2.581, -14.106], [-3.365, -0.154, -11.186], [-4.329, 2.515, -11.202], [-1.542, 2.998, -11.279], [-0.31, 1.633, -9.729], [-2.784, 1.623, -9.732], [-1.535, -0.57, -9.749], [-0.016, 1.772, -7.868], [-3.065, 1.77, -7.871], [-1.539, -0.88, -7.883], [-3.078, 3.552, -7.27], [-4.615, 0.888, -7.267], [-1.54, 0.886, -7.201], [-1.54, 0.885, -5.327], [-3.077, -1.776, -5.363], [-4.616, 0.888, -5.362], [-4.611, -0.886, -4.725], [-1.54, 4.434, -4.723], [-3.081, 1.777, -4.724], [-4.614, -0.888, -2.836], [-1.538, 4.44, -2.836], [-3.076, 1.776, -2.836], [-3.076, 0.0, -2.205], [0.0, 0.0, -2.205], [-1.538, 2.664, -2.205], [-3.076, 0.0, -0.312], [0.0, 0.0, -0.312], [-1.538, 2.664, -0.312], [-4.614, -0.888, 0.312], [-1.538, 4.44, 0.312], [-3.076, 1.776, 0.312], [-4.614, -0.888, 2.199], [-1.538, 4.44, 2.199], [-3.076, 1.776, 2.199], [-1.538, 0.888, 2.83], [-3.076, -1.776, 2.83], [-4.614, 0.888, 2.83], [-1.539, 0.889, 4.722], [-3.077, -1.776, 4.721], [-4.614, 0.888, 4.721], [-4.614, -0.887, 5.351], [-1.538, 4.439, 5.348], [-3.078, 1.777, 5.351], [-1.538, 4.438, 7.232], [-3.079, 1.778, 7.238], [-4.613, -0.886, 7.238], [-0.007, 5.329, 7.874], [-3.07, 0.001, 7.87], [-1.54, 2.665, 7.872], [-3.061, 0.003, 9.762], [-0.017, 0.005, 9.775], [-1.542, 2.659, 9.765], [-4.607, -0.876, 10.396], [-3.086, 1.78, 10.402], [-1.543, 4.423, 10.45], [-4.125, -0.568, 12.677], [-3.466, 2.086, 12.697], [-1.502, 4.02, 12.804], [-1.514, 0.997, 13.06], [-0.107, 0.475, 14.931], [-2.114, 2.298, 15.276], [-4.211, 0.568, 15.327], [-3.413, -1.138, 17.163], [-3.481, 1.569, 17.922], [-1.201, 0.237, 17.336], [-1.132, 2.884, 17.943], [-0.056, 3.572, 20.521], [-0.011, 0.908, 19.702], [-2.352, 2.296, 20.364], [-2.343, -0.398, 19.77]]}}], "notes_on_the_results": {"notes": ["the search could add or remove atoms at the chemical potentials given, as if from a reservoir, and the interface energy includes what that gained; had the two crystals been their only source, with pure elements left over, the same cells would give 1.77 J/m², or less if those elements reacted in turn", "in cell 3 the thin contact has sheared, changed its structure or lost its order, as most atoms in its middle have left its crystal's sites, and the interface energy includes what that gained"]}, "run_times": ["structure search with the learned potential PET-MAD, 3 runs (73 to 239 atoms): 630 to 1,545 s each on 16 vCPUs (AMD EPYC).", "r²SCAN relaxation in our DFT code, 3 runs (73 to 239 atoms): 61 to 915 s each on 16 vCPUs (AMD EPYC).", "r²SCAN single point in our DFT code (239 atoms): 1,335 s on 16 vCPUs (AMD EPYC).", "r²SCAN single point in our DFT code, 2 runs (73 to 209 atoms): 51 to 296 s each on 16 vCPUs (AMD EPYC, Intel Xeon)."]}